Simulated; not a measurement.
{"subject": "A step of wet etching: the Si–O bond of Si(CH₃)F₂–OSiH₃, attacked in water by water, helped by H₃PO₄, with 3 further water molecules", "context": "The cluster is a free molecule that stands for one site of a low-k organosilicate, with no lattice to hold it. The etchant is met in hot phosphoric acid. Clusters and etchants are crossed systematically, so this needn't be a workable etch, and one step's rate isn't a film's etch rate.", "cluster_smiles": "C[Si:1](F)(F)[O:2][SiH3]", "etchant_smiles": "[OH2:3].OP(O)(O)=O", "numbered_atoms": "1 is the centre, 2 leaves it, and 3 or an atom like it attacks. Protons on N, O, S and halogens are free to move, so the names are of the starting forms.", "total_charge": 0, "method": {"search": "A learned potential (OrbMol-v2), with a correction for the solvent that we fitted to DFT, searched at random for the complexes, intermediates and saddles, with protons passing directly or by way of the other molecules. It kept only paths on which the named etchant breaks the named bond, though a water may bind the centre too, and which leave the cluster's other bonds whole. So an attack by another of the molecules, on another bond or on a capping group may be faster. Most of that search ran on a quicker network that we taught to copy the potential, which then refined the lowest. All structures are closed shells, so no path by way of radicals, or of the solid's own electrons and holes, was searched.", "structures_and_vibrations": "B3LYP-D4 in PySCF, in a C-PCM continuum of water with SMD's radii (but at least 2 Å for metals), then converged the lowest candidates, followed each saddle downhill to both its ends by relaxations in short steps, and gave the vibrations, by differences of its forces. Its basis is def2-SVP on H to F, and def2-TZVP on heavier atoms without the main groups' f functions, with diffuse functions on N, chalcogens and halogens. Every structure, vibration and energy here is from DFT or beyond. ", "energies": "Final energies are single points by PySCF, in the def2-TZVPD basis with density fitting, in SMD's continuum of water at 25 °C, with SMD18's radii for Br and I and at least 2 Å for each metal. Elements past Kr have def2's scalar-relativistic core potentials, and there is no other relativity, no spin–orbit coupling and no counterpoise correction. The second continuum is C-PCM, with 1.2 times the van der Waals radii (1.32 Å for H, and at least 2.4 Å for metals) and no surface tensions. The values in a vacuum are on the same structures. There most ions with two or more negative charges don't bind their last electrons, which only the basis holds in. CCSD(T) is a composite estimate of its basis limit in a vacuum, with ωB97M-V's solvation energy added: Hartree–Fock in quadruple zeta, MP2's correlation extrapolated from triple and quadruple zeta (both by PySCF), and Psi4's DLPNO-CCSD(T) less its local MP2 in triple zeta, with its normal cut-offs, but for a tight one on pairs and looser ones on triples. The bases are jun-cc-pV(n+d)Z for H, B to F and Al to Cl, cc-pwCVnZ for the d block, and aug-cc-pwCVnZ less its highest diffuse shell for the heavier p block, with core potentials from Cu on. The d block's outer cores and the heavier p block's d shells are correlated, and other cores are frozen. On 14 small reactions of ours, the local approximation was 0.014 eV (0.6% of their mean size) from canonical CCSD(T) on average, and at most 0.04 eV (3%), and bound every complex a little too weakly.", "charges_and_bond_orders": "Charges, Wiberg's bond orders (both in intrinsic atomic orbitals) and frontier levels are ωB97M-V's in SMD. Atoms are numbered by their lines in that point's own structure, and angles are in degrees.", "free_energies": "A free energy adds to each method's energy the zero-point and thermal terms of a rigid rotor and harmonic oscillator, with Grimme's free-rotor entropy for soft modes, at 1 mol/L. Each state is the lowest arrangement that was found for it, with no symmetry number or entropy of conformers, so values are for one bond. Changes of conformer and of hydrogen bonds, the moves of protons away from an intermediate's centre or within the reactants' and products' complexes, and a metal's uptake of water are all taken to be fast.", "barriers_and_rates": "The barrier is the largest rise in free energy along the path, from the separate reactants, their complex, or any intermediate that is reached before that rise's top. B3LYP-D4, with estimated thermal terms, judges which minima off the path are so reached. But where such a minimum seemed deep enough to raise the barrier, and its way in lay within about 30 kJ/mol of that top, ωB97M-V at 25 °C settles it for all methods. Every method's barrier is along the path that is lowest by ωB97M-V, which needn't be its own lowest. Rates are Eyring's, with no tunnelling or recrossing. The continuum is that of pure water at 25 °C at every temperature, which is a rough stand-in for a hot or concentrated bath, and its own entropy is counted in the energy. Bringing molecules together costs a gas's entropy here, so a barrier from the separate reactants probably grows too fast with temperature, by roughly 15 kJ/mol in 100 K, and these rates give no reliable activation energy."}, "known_errors": "These calculations missed their check against measurements, in every method. On 31 measured rates of molecules in water, ωB97M-V's barriers are 13 kJ/mol (17%) off on average, which is over a hundredfold in rate. It orders 49 of 53 clearly different pairs of molecules' rates rightly, but its differences are about as far off as the measured ones are large. Against 19 etch rates of Si, Ge and their compounds, each taken as one site's barrier, it's 27 kJ/mol (30%) off, and orders only 16 of 21 clear pairs rightly, so it doesn't predict selectivities. Its 22 activation energies are 30 kJ/mol (51%) too low on average. No molecule tested an oxidation, fluoride's attack on Si, or any bond of Si or Ge but Si–O, and nothing tested HfO₂, ZrO₂, a low-k film or any III–V compound but AlN. For Si–O bonds, ωB97M-V's barriers are 13 kJ/mol (19%) too high on average for four methylsiloxanes with H₃O⁺ and OH⁻, but 30 (30%) too low against six etch rates of silica. Water's own path also runs in such a bath, so a barrier above water's doesn't mean that this etchant slows the step. In our own tests, three new searches in place of the one, with an earlier and less thorough way of following them up, moved 102 barriers by 4 kJ/mol (6%) on average, 13 of them by over 10, and by at most 26. Converging and vibrating the structures again in a triple-zeta basis on every atom moved 21 smaller cases' barriers by 1.2 kJ/mol (1.4%) on average, and by at most 4. The forces leave out the grid's response. Adding it, on a finer grid, moved 34 structures' free energies by 0.3 kJ/mol on average (0.4% of a typical barrier), and by at most 3.", "separate_reactants": {"about": "The zero of every level is the cluster alone at 1 mol/L, and the etchant together with its waters at 1 mol/L, each in the continuum.", "cluster": {"centre": "Si2", "centre's_charge": 1.97, "centre's_neighbours": [{"atoms": "Si2–O5", "group": "O(Si), which leaves", "length_ang": 1.605, "bond_order": 0.78, "charge": -1.02, "hydrogen_bonds_accepted": 0}, {"atoms": "Si2–C1", "group": "CH₃", "length_ang": 1.823, "bond_order": 0.83, "charge": -0.95, "angle_from_the_leaving_atom": 114}, {"atoms": "Si2–F3", "group": "F", "length_ang": 1.613, "bond_order": 0.63, "charge": -0.58, "hydrogen_bonds_accepted": 0, "angle_from_the_leaving_atom": 108}, {"atoms": "Si2–F4", "group": "F", "length_ang": 1.613, "bond_order": 0.63, "charge": -0.58, "hydrogen_bonds_accepted": 0, "angle_from_the_leaving_atom": 108}], "highest_filled_eV": -11.465, "lowest_empty_eV": 0.799}, "etchant_with_its_waters": {"molecules": "H₃PO₄ + 4 H₂O", "highest_filled_eV": -11.133}}, "mechanism": "associative: the centre takes a new group, and the bond breaks afterwards", "lowest_path_found": [{"point": "the reactants' complex", "molecules": "Si₂CH₆OF₂ + H₃PO₄ + 4 H₂O", "free_energy_at_25_C_kJ_per_mol": {"ωB97M-V": 25.3, "PBE0-D3(BJ)": 24.3, "r²SCAN-D4": 23.5, "LC-ωPBE-D3(BJ)": 22.4, "ωB97M-V in C-PCM": 34.9}, "energy_without_thermal_terms_by_ωB97M-V_kJ_per_mol": -31.1, "centre": "Si2", "centre's_charge": 1.96, "centre's_neighbours": [{"atoms": "Si2–O5", "group": "O(Si), which leaves", "length_ang": 1.601, "bond_order": 0.78, "charge": -1.01, "hydrogen_bonds_accepted": 0}, {"atoms": "Si2–C1", "group": "CH₃", "length_ang": 1.824, "bond_order": 0.83, "charge": -0.95, "angle_from_the_leaving_atom": 115}, {"atoms": "Si2–F3", "group": "F", "length_ang": 1.611, "bond_order": 0.63, "charge": -0.58, "hydrogen_bonds_accepted": 0, "angle_from_the_leaving_atom": 109}, {"atoms": "Si2–F4", "group": "F", "length_ang": 1.616, "bond_order": 0.63, "charge": -0.58, "hydrogen_bonds_accepted": 0, "angle_from_the_leaving_atom": 107}]}, {"point": "saddle 1", "what": "Between the two ends of its descents, Si2–O13 forms.", "unstable_mode_per_cm": "122i", "that_mode_mostly_changes": ["Si2–O13"], "free_energy_at_25_C_kJ_per_mol": {"ωB97M-V": 55.2, "PBE0-D3(BJ)": 59.1, "r²SCAN-D4": 54.1, "LC-ωPBE-D3(BJ)": 58.4, "ωB97M-V in C-PCM": 57.9}, "energy_without_thermal_terms_by_ωB97M-V_kJ_per_mol": -11.6, "centre": "Si2", "centre's_charge": 1.9, "centre's_neighbours": [{"atoms": "Si2–O5", "group": "O(Si), which leaves", "length_ang": 1.642, "bond_order": 0.72, "charge": -1.0, "hydrogen_bonds_accepted": 1}, {"atoms": "Si2–C1", "group": "CH₃", "length_ang": 1.839, "bond_order": 0.84, "charge": -0.93, "angle_from_the_leaving_atom": 121}, {"atoms": "Si2–F3", "group": "F", "length_ang": 1.626, "bond_order": 0.62, "charge": -0.57, "hydrogen_bonds_accepted": 1, "angle_from_the_leaving_atom": 114}, {"atoms": "Si2–F4", "group": "F", "length_ang": 1.653, "bond_order": 0.57, "charge": -0.61, "hydrogen_bonds_accepted": 0, "angle_from_the_leaving_atom": 99}, {"atoms": "Si2–O13", "group": "OH₂", "length_ang": 2.324, "bond_order": 0.2, "charge": -0.74, "hydrogen_bonds_accepted": 0, "angle_from_the_leaving_atom": 80}]}, {"point": "intermediate 1", "what": "an adduct", "molecules": "Si₂CH₈O₂F₂ + H₃PO₄ + 3 H₂O", "free_energy_at_25_C_kJ_per_mol": {"ωB97M-V": 50.9, "PBE0-D3(BJ)": 52.0, "r²SCAN-D4": 48.5, "LC-ωPBE-D3(BJ)": 48.4, "ωB97M-V in C-PCM": 54.7}, "energy_without_thermal_terms_by_ωB97M-V_kJ_per_mol": -15.8, "centre": "Si2", "centre's_charge": 1.88, "centre's_neighbours": [{"atoms": "Si2–O5", "group": "O(Si), which leaves", "length_ang": 1.682, "bond_order": 0.66, "charge": -0.99, "hydrogen_bonds_accepted": 1}, {"atoms": "Si2–C1", "group": "CH₃", "length_ang": 1.855, "bond_order": 0.8, "charge": -0.93, "angle_from_the_leaving_atom": 121}, {"atoms": "Si2–F3", "group": "F", "length_ang": 1.704, "bond_order": 0.51, "charge": -0.63, "hydrogen_bonds_accepted": 0, "angle_from_the_leaving_atom": 92}, {"atoms": "Si2–F4", "group": "F", "length_ang": 1.639, "bond_order": 0.61, "charge": -0.59, "hydrogen_bonds_accepted": 0, "angle_from_the_leaving_atom": 115}, {"atoms": "Si2–O7", "group": "OH₂", "length_ang": 1.924, "bond_order": 0.39, "charge": -0.72, "hydrogen_bonds_accepted": 0, "angle_from_the_leaving_atom": 89}]}, {"point": "saddle 2", "what": "Between the two ends of its descents, H23 moves from O7 to O12.", "unstable_mode_per_cm": "358i", "that_mode_mostly_changes": ["O7–H23", "O12–H23"], "free_energy_at_25_C_kJ_per_mol": {"ωB97M-V": 60.2, "PBE0-D3(BJ)": 54.6, "r²SCAN-D4": 48.6, "LC-ωPBE-D3(BJ)": 53.2, "ωB97M-V in C-PCM": 62.7}, "energy_without_thermal_terms_by_ωB97M-V_kJ_per_mol": 8.6, "note": "By ωB97M-V, with the thermal terms, it lies under a neighbouring minimum, and so is no barrier from that side.", "centre": "Si2", "centre's_charge": 1.87, "centre's_neighbours": [{"atoms": "Si2–O5", "group": "O(Si), which leaves", "length_ang": 1.81, "bond_order": 0.48, "charge": -0.99, "hydrogen_bonds_accepted": 1}, {"atoms": "Si2–C1", "group": "CH₃", "length_ang": 1.863, "bond_order": 0.78, "charge": -0.93, "angle_from_the_leaving_atom": 93}, {"atoms": "Si2–F3", "group": "F", "length_ang": 1.717, "bond_order": 0.5, "charge": -0.66, "hydrogen_bonds_accepted": 0, "angle_from_the_leaving_atom": 172}, {"atoms": "Si2–F4", "group": "F", "length_ang": 1.657, "bond_order": 0.58, "charge": -0.59, "hydrogen_bonds_accepted": 0, "angle_from_the_leaving_atom": 88}, {"atoms": "Si2–O7", "group": "OH", "length_ang": 1.711, "bond_order": 0.62, "charge": -0.8, "hydrogen_bonds_accepted": 1, "angle_from_the_leaving_atom": 87}], "other_changing_bonds": [{"atoms": "O7–H23", "length_ang": 1.278, "bond_order": 0.34}, {"atoms": "O12–H23", "length_ang": 1.14, "bond_order": 0.49}], "other_imaginary_modes_counted_as_real_per_cm": ["70i"]}, {"point": "intermediate 2", "what": "an adduct", "molecules": "Si₂CH₇O₂F₂⁻ + H₄PO₄⁺ + 3 H₂O", "free_energy_at_25_C_kJ_per_mol": {"ωB97M-V": 60.4, "PBE0-D3(BJ)": 55.4, "r²SCAN-D4": 49.6, "LC-ωPBE-D3(BJ)": 54.0, "ωB97M-V in C-PCM": 62.2}, "energy_without_thermal_terms_by_ωB97M-V_kJ_per_mol": 7.7, "centre": "Si2", "centre's_charge": 1.87, "centre's_neighbours": [{"atoms": "Si2–O5", "group": "O(Si), which leaves", "length_ang": 1.833, "bond_order": 0.46, "charge": -0.97, "hydrogen_bonds_accepted": 1}, {"atoms": "Si2–C1", "group": "CH₃", "length_ang": 1.864, "bond_order": 0.78, "charge": -0.93, "angle_from_the_leaving_atom": 92}, {"atoms": "Si2–F3", "group": "F", "length_ang": 1.718, "bond_order": 0.5, "charge": -0.66, "hydrogen_bonds_accepted": 0, "angle_from_the_leaving_atom": 173}, {"atoms": "Si2–F4", "group": "F", "length_ang": 1.657, "bond_order": 0.58, "charge": -0.59, "hydrogen_bonds_accepted": 0, "angle_from_the_leaving_atom": 87}, {"atoms": "Si2–O7", "group": "OH", "length_ang": 1.694, "bond_order": 0.66, "charge": -0.84, "hydrogen_bonds_accepted": 1, "angle_from_the_leaving_atom": 87}], "imaginary_modes_counted_as_real_per_cm": ["15i"]}, {"point": "saddle 3", "what": "Between the two ends of its descents, Si2–O5 breaks and H24 moves from O8 to O5.", "unstable_mode_per_cm": "196i", "that_mode_mostly_changes": ["O5–H24", "O8–H24"], "free_energy_at_25_C_kJ_per_mol": {"ωB97M-V": 61.1, "PBE0-D3(BJ)": 55.9, "r²SCAN-D4": 50.0, "LC-ωPBE-D3(BJ)": 54.5, "ωB97M-V in C-PCM": 62.9}, "energy_without_thermal_terms_by_ωB97M-V_kJ_per_mol": 7.5, "centre": "Si2", "centre's_charge": 1.87, "centre's_neighbours": [{"atoms": "Si2–O5", "group": "O(Si), which leaves", "length_ang": 1.849, "bond_order": 0.44, "charge": -0.96, "hydrogen_bonds_accepted": 1}, {"atoms": "Si2–C1", "group": "CH₃", "length_ang": 1.863, "bond_order": 0.78, "charge": -0.93, "angle_from_the_leaving_atom": 92}, {"atoms": "Si2–F3", "group": "F", "length_ang": 1.715, "bond_order": 0.51, "charge": -0.65, "hydrogen_bonds_accepted": 0, "angle_from_the_leaving_atom": 173}, {"atoms": "Si2–F4", "group": "F", "length_ang": 1.656, "bond_order": 0.58, "charge": -0.59, "hydrogen_bonds_accepted": 0, "angle_from_the_leaving_atom": 87}, {"atoms": "Si2–O7", "group": "OH", "length_ang": 1.69, "bond_order": 0.67, "charge": -0.84, "hydrogen_bonds_accepted": 1, "angle_from_the_leaving_atom": 87}], "other_changing_bonds": [{"atoms": "O5–H24", "length_ang": 1.324, "bond_order": 0.3}, {"atoms": "O8–H24", "length_ang": 1.111, "bond_order": 0.52}]}, {"point": "the products' complex", "molecules": "SiCH₄OF₂ + H₃PO₄ + SiH₄O + 3 H₂O", "free_energy_at_25_C_kJ_per_mol": {"ωB97M-V": 37.1, "PBE0-D3(BJ)": 29.8, "r²SCAN-D4": 28.9, "LC-ωPBE-D3(BJ)": 35.4, "ωB97M-V in C-PCM": 42.4}, "energy_without_thermal_terms_by_ωB97M-V_kJ_per_mol": -21.2, "centre": "Si2", "centre's_charge": 1.97, "centre's_neighbours": [{"atoms": "Si2–O5", "group": "OH(Si), which leaves", "length_ang": 6.548, "bond_order": 0, "charge": -0.9, "hydrogen_bonds_accepted": 1}, {"atoms": "Si2–C1", "group": "CH₃", "length_ang": 1.824, "bond_order": 0.83, "charge": -0.96}, {"atoms": "Si2–F3", "group": "F", "length_ang": 1.611, "bond_order": 0.64, "charge": -0.58, "hydrogen_bonds_accepted": 0}, {"atoms": "Si2–F4", "group": "F", "length_ang": 1.619, "bond_order": 0.62, "charge": -0.57, "hydrogen_bonds_accepted": 1}, {"atoms": "Si2–O15", "group": "OH", "length_ang": 1.619, "bond_order": 0.79, "charge": -0.9, "hydrogen_bonds_accepted": 1}]}], "barrier": {"at_25_C_kJ_per_mol": {"ωB97M-V": 61.1, "PBE0-D3(BJ)": 59.1, "r²SCAN-D4": 54.1, "LC-ωPBE-D3(BJ)": 58.4, "ωB97M-V in C-PCM": 62.9}, "range_over_the_methods_kJ_per_mol": 8.8, "that_range_as_percent_of_ωB97M-V's_barrier": 14, "by_ωB97M-V_it_runs": "from the separate reactants to saddle 3", "its_parts_by_ωB97M-V_kJ_per_mol": {"energy_in_a_vacuum": -13.4, "the_continuum": 20.9, "zero_point_energy": -5.0, "thermal_enthalpy": -1.9, "minus_T_times_entropy": 60.5}, "the_same_rise_by_the_structures'_B3LYP-D4_kJ_per_mol": 64.3}, "rates": [{"celsius": 25, "barrier_by_ωB97M-V_kJ_per_mol": 61.1, "log10_of_the_rate_per_second_with_1_mol_per_L_of_etchant": {"ωB97M-V": 2.1, "PBE0-D3(BJ)": 2.4, "r²SCAN-D4": 3.3, "LC-ωPBE-D3(BJ)": 2.6, "ωB97M-V in C-PCM": 1.8}, "log10_of_the_dilute_rate_constant_from_the_separate_reactants_by_ωB97M-V_L_per_mol_s": 2.1}, {"celsius": 80, "barrier_by_ωB97M-V_kJ_per_mol": 72.4, "log10_of_the_rate_per_second_with_1_mol_per_L_of_etchant": {"ωB97M-V": 2.2, "PBE0-D3(BJ)": 2.5, "r²SCAN-D4": 3.2, "LC-ωPBE-D3(BJ)": 2.6, "ωB97M-V in C-PCM": 1.9}}, {"celsius": 160, "barrier_by_ωB97M-V_kJ_per_mol": 89.0, "log10_of_the_rate_per_second_with_1_mol_per_L_of_etchant": {"ωB97M-V": 2.2, "PBE0-D3(BJ)": 2.5, "r²SCAN-D4": 3.1, "LC-ωPBE-D3(BJ)": 2.6, "ωB97M-V in C-PCM": 2.0}}], "net_reaction": {"about": "That bond's reaction with the neutral reagent, between separate molecules in the continuum with no explicit water, each at 1 mol/L but for water, which is pure. Against eight measured equilibria, ωB97M-V's net reactions are 28 kJ/mol (109%) too favourable for the four in which HF replaces a borate's OH, and 6 (47%) off on average for the rest.", "smiles": "C[Si](F)(F)O[SiH3] + O >> C[Si](O)(F)F + O[SiH3]", "free_energy_at_25_C_kJ_per_mol": {"ωB97M-V": 4.1, "PBE0-D3(BJ)": 4.6, "r²SCAN-D4": 3.5, "LC-ωPBE-D3(BJ)": 5.9, "CCSD(T)": 6.8, "ωB97M-V in C-PCM": 4.7}, "energy_without_thermal_terms_by_ωB97M-V_kJ_per_mol": 17.0}, "other_saddles_or_held_points": {"about": "These are the structures' own B3LYP-D4 energies, with no thermal terms, above the reactants' complex. None is on the paths above.", "list": [{"between": ["the products' complex", "an adduct"], "is_a_saddle": true, "energy_kJ_per_mol": 40.2, "changing_bonds_ang": ["Si–O 2.25"]}, {"between": ["intermediate 2", "an adduct"], "is_a_saddle": true, "energy_kJ_per_mol": 44.9, "changing_bonds_ang": ["O–H 1.24", "O–H 1.17"]}, {"between": ["the products' complex", "an adduct"], "is_a_saddle": true, "energy_kJ_per_mol": 50.5, "changing_bonds_ang": ["Si–O 1.98", "O–H 1.26", "O–H 1.15"]}, {"between": ["the reactants' complex", "intermediate 2"], "is_a_saddle": true, "energy_kJ_per_mol": 55.8, "changing_bonds_ang": ["Si–O 1.92", "O–H 1.25", "O–H 1.17"]}, {"between": ["intermediate 1", "an adduct"], "is_a_saddle": true, "energy_kJ_per_mol": 60.1, "changing_bonds_ang": ["O–H 1.20", "O–H 1.21"]}]}, "starts_in_the_search": 10109, "series": ["Si–OSiH₃, with F or CH₃ on the centre, in which what changes is the number of CH₃ groups on the centre", "Si(CH₃)F₂–OSiH₃ with each etchant"], "structures_ang": {"the separate cluster": ["C -0.012 0.998 1.955", "Si -0.721 0.014 0.593", "F -1.211 -1.431 1.115", "F -2.076 0.685 0.035", "O 0.274 -0.210 -0.646", "Si 0.730 -0.794 -2.125", "H 0.265 2.000 1.593", "H 0.892 0.505 2.346", "H -0.739 1.106 2.775", "H -0.249 -0.353 -3.145", "H 2.070 -0.247 -2.428", "H 0.777 -2.272 -2.069"], "the reactants' complex": ["C 2.605 -1.003 -0.755", "Si 2.363 0.781 -0.464", "F 2.594 1.174 1.082", "F 3.525 1.615 -1.216", "O 0.958 1.372 -0.952", "Si -0.255 2.442 -1.270", "O -0.473 -1.211 -2.629", "O 0.040 -0.538 1.555", "P -1.171 -1.297 0.887", "O -1.577 -0.521 -0.415", "O -2.414 -1.155 1.830", "O -0.803 -2.720 0.675", "O -0.382 1.854 2.639", "O -3.072 1.281 2.378", "O 0.230 -3.641 -1.669", "H 3.601 -1.315 -0.404", "H 1.840 -1.588 -0.227", "H 2.529 -1.218 -1.832", "H -1.048 2.670 -0.043", "H 0.344 3.722 -1.719", "H -1.105 1.884 -2.342", "H 0.304 -0.680 -2.863", "H -0.121 -2.112 -2.400", "H -0.123 0.384 1.912", "H -1.091 -0.765 -1.283", "H -2.725 -0.201 2.027", "H -0.046 1.891 3.550", "H 0.007 2.622 2.190", "H -2.167 1.657 2.478", "H -3.460 1.743 1.618", "H -0.093 -3.364 -0.775", "H 1.186 -3.762 -1.565"], "saddle 1": ["C -3.093 0.981 1.875", "Si -1.903 -0.303 1.313", "F -0.742 -0.767 2.353", "F -2.781 -1.698 1.437", "O -1.472 -0.422 -0.267", "Si -1.557 -1.638 -1.410", "O 2.350 -2.601 0.136", "O 3.604 0.722 -1.915", "P 2.097 0.579 -1.436", "O 1.274 1.383 -2.489", "O 1.781 -0.922 -1.688", "O 1.897 1.038 -0.030", "O -0.491 1.537 1.160", "O -1.153 1.918 -1.848", "O 2.133 -0.735 2.070", "H -4.056 0.522 2.144", "H -3.260 1.716 1.074", "H -2.701 1.521 2.750", "H -2.962 -2.085 -1.553", "H -1.089 -1.056 -2.683", "H -0.708 -2.776 -0.998", "H 3.263 -2.923 0.080", "H 2.319 -2.020 0.945", "H 3.998 1.599 -1.765", "H 0.307 1.616 -2.231", "H 2.046 -1.605 -0.957", "H -0.260 1.905 2.026", "H 0.373 1.353 0.713", "H -1.194 2.759 -1.366", "H -1.345 1.232 -1.175", "H 1.208 -0.786 2.364", "H 2.115 -0.042 1.370"], "intermediate 1": ["C 0.656 1.853 -2.473", "Si 1.641 0.677 -1.429", "F 2.500 -0.031 -2.719", "F 3.055 1.082 -0.706", "O 0.994 -0.803 -0.961", "Si 1.123 -2.278 -1.741", "O 0.866 1.479 0.138", "O -1.679 1.019 0.476", "P -1.917 -0.292 1.153", "O -2.354 -0.218 2.646", "O -3.084 -1.122 0.521", "O -0.605 -1.173 1.152", "O -2.818 -1.498 -2.038", "O 1.711 0.788 2.584", "O -0.608 0.951 4.117", "H 0.610 1.524 -3.520", "H -0.367 1.972 -2.088", "H 1.132 2.848 -2.447", "H 2.521 -2.762 -1.736", "H 0.606 -2.190 -3.125", "H 0.278 -3.206 -0.957", "H 1.247 1.223 1.024", "H 0.013 -1.002 0.386", "H -0.133 1.390 0.234", "H -1.680 0.265 3.256", "H -2.991 -1.276 -0.479", "H -2.434 -2.368 -2.235", "H -2.185 -0.858 -2.404", "H 2.457 1.311 2.920", "H 2.020 -0.133 2.603", "H 0.237 0.935 3.606", "H -0.814 1.891 4.243"], "saddle 2": ["C 0.275 1.277 -2.446", "Si 1.558 0.526 -1.322", "F 2.313 -0.403 -2.554", "F 3.009 1.283 -1.069", "O 0.922 1.404 0.127", "Si 1.727 2.264 1.283", "O 1.261 -0.928 -0.470", "O -1.470 0.835 0.628", "P -1.616 -0.580 1.256", "O -2.342 -0.491 2.619", "O -2.573 -1.438 0.392", "O -0.229 -1.210 1.412", "O -1.754 -1.965 -1.947", "O 0.734 -3.195 -1.833", "O -1.398 1.217 4.271", "H 0.375 2.374 -2.445", "H 0.341 0.916 -3.481", "H -0.732 1.053 -2.058", "H 2.256 3.542 0.748", "H 2.841 1.484 1.876", "H 0.739 2.568 2.352", "H 1.247 -1.762 -1.003", "H 0.496 -1.071 0.543", "H -0.489 1.129 0.410", "H -1.968 0.198 3.286", "H -2.234 -1.660 -0.568", "H -0.881 -2.426 -1.929", "H -1.589 -1.128 -2.410", "H 1.161 -3.391 -2.683", "H 0.774 -4.023 -1.328", "H -0.689 1.719 3.832", "H -2.063 1.883 4.511"], "intermediate 2": ["C 0.285 1.266 -2.446", "Si 1.564 0.508 -1.323", "F 2.340 -0.390 -2.565", "F 3.002 1.283 -1.046", "O 0.908 1.407 0.132", "Si 1.713 2.298 1.269", "O 1.272 -0.927 -0.470", "O -1.431 0.811 0.620", "P -1.620 -0.581 1.260", "O -2.355 -0.487 2.616", "O -2.552 -1.456 0.391", "O -0.234 -1.234 1.473", "O -1.751 -1.946 -1.949", "O 0.714 -3.202 -1.865", "O -1.395 1.199 4.273", "H 0.428 2.359 -2.485", "H 0.323 0.872 -3.471", "H -0.724 1.096 -2.039", "H 2.235 3.564 0.701", "H 2.829 1.535 1.878", "H 0.723 2.622 2.329", "H 1.265 -1.755 -1.006", "H 0.447 -1.111 0.665", "H -0.419 1.114 0.406", "H -1.977 0.197 3.289", "H -2.216 -1.661 -0.580", "H -0.880 -2.414 -1.941", "H -1.583 -1.103 -2.402", "H 1.124 -3.399 -2.722", "H 0.736 -4.038 -1.372", "H -0.710 1.723 3.823", "H -2.060 1.849 4.556"], "saddle 3": ["C 0.017 1.487 -2.367", "Si 1.396 0.666 -1.421", "F 2.080 -0.112 -2.787", "F 2.834 1.455 -1.193", "O 0.845 1.448 0.161", "Si 1.726 2.303 1.274", "O 1.199 -0.826 -0.653", "O -1.406 0.774 0.792", "P -1.553 -0.657 1.331", "O -2.165 -0.685 2.750", "O -2.559 -1.467 0.479", "O -0.157 -1.333 1.377", "O -1.938 -1.762 -1.953", "O 0.528 -3.013 -2.133", "O -0.965 0.777 4.469", "H -0.044 1.153 -3.411", "H -0.949 1.294 -1.875", "H 0.164 2.580 -2.356", "H 2.159 3.613 0.731", "H 2.911 1.541 1.735", "H 0.823 2.533 2.431", "H 1.155 -1.614 -1.244", "H 0.456 -1.128 0.544", "H -0.387 1.116 0.509", "H -1.679 -0.110 3.454", "H -2.302 -1.589 -0.527", "H -1.070 -2.225 -2.043", "H -1.804 -0.887 -2.350", "H 0.864 -3.183 -3.028", "H 0.580 -3.867 -1.674", "H -0.316 0.270 4.984", "H -0.442 1.446 3.996"], "the products' complex": ["C 3.521 -1.097 1.456", "Si 1.878 -1.524 2.125", "F 1.918 -2.924 2.921", "F 1.430 -0.473 3.273", "O -2.385 -0.131 -2.646", "Si -2.893 -1.612 -2.095", "O 1.068 -1.694 -1.460", "O -0.889 0.603 0.739", "P -0.233 1.506 -0.378", "O -0.057 0.793 -1.682", "O -1.173 2.748 -0.462", "O 1.143 2.016 0.149", "O 1.343 2.387 2.689", "O -3.345 2.308 -1.764", "O 0.650 -1.557 1.070", "H 3.486 -0.098 0.995", "H 3.820 -1.827 0.688", "H 4.278 -1.095 2.255", "H -4.168 -1.901 -2.790", "H -1.888 -2.659 -2.411", "H -3.115 -1.592 -0.627", "H 0.523 -2.345 -1.929", "H -1.485 0.178 -2.356", "H -0.388 -0.241 0.922", "H 0.675 -0.812 -1.674", "H -2.061 2.600 -0.958", "H 1.224 2.193 1.153", "H 2.160 2.846 2.943", "H -4.112 2.199 -1.179", "H -3.165 1.409 -2.130", "H 1.411 1.503 3.091", "H 0.827 -1.707 0.074"]}, "run_times": ["search by a learned potential (OrbMol-v2) plus a model of solvation (32 atoms): 733 s on 32 vCPUs (AMD EPYC).", "convergence of saddles, with the descents to their ends, by B3LYP-D4 in C-PCM water, in PySCF, 9 runs (32 atoms): 610 to 1,670 s each on 16 vCPUs (AMD EPYC, Intel Xeon).", "relaxation of the lowest candidates by B3LYP-D4 in C-PCM water, in PySCF, 5 runs (32 atoms): 249 to 779 s each on 16 vCPUs (AMD EPYC, Intel Xeon).", "vibrations by B3LYP-D4 in C-PCM water, in PySCF, 8 runs (32 atoms): 835 to 1,582 s each on 32 vCPUs (AMD EPYC, Intel Xeon).", "def2-TZVPD single points in PySCF, in four functionals in SMD water, and in ωB97M-V also in C-PCM and a vacuum, 13 runs (32 atoms): 761 to 1,358 s each on 8 vCPUs (AMD EPYC, Intel Xeon).", "search by a learned potential (OrbMol-v2) plus a model of solvation, 2 runs (12 to 20 atoms): 91 to 636 s each on 16 vCPUs (AMD EPYC, Intel Xeon).", "relaxation of the lowest candidates by B3LYP-D4 in C-PCM water, in PySCF, 4 runs (3 to 12 atoms): 17 to 420 s each on 4 vCPUs (AMD EPYC, Intel Xeon).", "vibrations by B3LYP-D4 in C-PCM water, in PySCF, 4 runs (3 to 12 atoms): 7 to 296 s each on 4 vCPUs (AMD EPYC).", "relaxation of the lowest candidates by B3LYP-D4 in C-PCM water, in PySCF (20 atoms): 182 s on 8 vCPUs (AMD EPYC).", "vibrations by B3LYP-D4 in C-PCM water, in PySCF (20 atoms): 343 s on 16 vCPUs (AMD EPYC).", "search by a learned potential (OrbMol-v2) plus a model of solvation, 3 runs (3 to 9 atoms): 10 to 171 s each on 4 vCPUs (AMD EPYC).", "def2-TZVPD single points in PySCF, in four functionals in SMD water, and in ωB97M-V also in C-PCM and a vacuum, 5 runs (3 to 20 atoms): 18 to 464 s each on 4 vCPUs (AMD EPYC, Intel Xeon)."]}